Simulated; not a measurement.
{"formula": "Rb4TlLa3O8", "space_group": "R-3m", "property": "relaxed structure and formation energy", "method": {"name": "r²SCAN", "program": "dft", "known_error": "On oxides and halides in our tests, it missed measured formation enthalpies by 0.07 eV per atom and volumes by 1% on average. Its competing phases and elements may have used any of our builds. Put on one zero, their energies agreed within 0.13 meV per atom in nine of ten, but about one magnetic run in fifty ended in another state."}, "notes": ["A learned potential took the relaxation's first steps, and DFT finished it. No distortion of lower symmetry was looked for, except any that an order of spins or orbitals brings, so the crystal may be unstable against one.", "The values with spin–orbit coupling rest on a further run, with no atom moved. All the others leave it out.", "The hull is built from a list of measured and predicted phases of these elements, in the same method. Most of those were relaxed by a learned potential and then loosely by DFT, which in a few left the potential's cell as it was.", "Without spin–orbit coupling, which lowers free atoms of Tl, Pb, Bi and Po, the cohesive energy is too high.", "A label such as Rb1 counts that element's sites, in the structure's order.", "Our list of phases has no other structure of this formula, so none was compared.", "The gap in r²SCAN is typically 20 to 30% too narrow, by our tests."], "caution": "Some of these results are doubtful; see the notes after them.", "values": {"formation_energy_eV_per_atom": -2.363, "energy_above_hull_meV_per_atom": 37, "cohesive_energy_eV_per_atom": 4.84, "band_gap_eV": 1.66, "density_g_per_cm3": 5.93, "volume_Å3_per_atom": 19.09, "magnetic_order": "none", "formation_energy_with_spin_orbit_eV_per_atom": -2.357, "band_gap_with_spin_orbit_eV": 1.58, "dimensions_of_bonding": 3, "is_polar": false, "nearest_neighbours_Å": {"Tl–O": 2.42, "La–O": 2.43, "Rb–O": 2.93}, "neighbours": {"Rb1": "6 O at 2.97 Å [RbO₆ octahedron, angles 78 to 102°]", "Rb2": "6 O (4 at 2.93 and 2 at 2.98 Å) [RbO₆ octahedron, angles 76 to 104°]", "Tl": "6 O at 2.42 Å [TlO₆ octahedron, angles 84 to 96°]", "La": "6 O (2 at 2.43 and 4 at 2.47 Å) [LaO₆ octahedron, angles 82 to 98°]", "O1": "3 La at 2.43 Å and 3 Rb at 2.98 Å", "O2": "1 Tl at 2.42 Å, 2 La at 2.47 Å and 3 Rb (2 at 2.93 and 1 at 2.97 Å)"}, "shortest_distances_of_other_pairs_Å": {"Rb–Rb": 3.67, "Tl–La": 3.67, "La–La": 3.67, "Rb–Tl": 3.9, "Rb–La": 3.9}, "lowest_mixture_of_other_formulas": [{"formula": "RbLaO2", "space_group": "R-3m", "share_of_atoms": 0.75, "formation_energy_eV_per_atom": -2.827, "structure_is_from": "the Materials Project"}, {"formula": "RbTlO2", "space_group": "R-3m", "share_of_atoms": 0.25, "formation_energy_eV_per_atom": -1.12, "structure_is_from": "the Materials Project"}], "energy_above_that_mixture_meV_per_atom": 37}, "structure": {"cell": {"a": 7.343, "c": 19.624}, "sites": [["Rb", "3a", 0, 0, 0], ["Rb", "9e", 0.5, 0, 0], ["Tl", "3b", 0, 0, 0.5], ["La", "9d", 0.5, 0, 0.5], ["O", "6c", 0, 0, 0.2268], ["O", "18h", 0.164, 0.836, 0.5626]], "relaxed_in": "r²SCAN", "before_relaxation": {"source": "a calculated one from the Alexandria database", "space_group": "R-3m", "cell": {"a": 7.4, "c": 19.808}, "sites": [["Rb", "3a", 0, 0, 0], ["Rb", "9e", 0.5, 0, 0], ["Tl", "3b", 0, 0, 0.5], ["La", "9d", 0.5, 0, 0.5], ["O", "6c", 0, 0, 0.2259], ["O", "18h", 0.1661, 0.8339, 0.5626]]}}, "notes_on_the_results": {"notes": ["Through its 6 O, Tl shares edges with 6 La. Through its 6 O, La shares edges with 2 Tl and 4 La. That count leaves out Rb.", "The formation energy is relative to bcc Rb, hcp Tl, double hcp La and O₂ molecules.", "No moments survive from a start with parallel spins.", "Whether the band gap is direct is left open, since the calculated cell is nearly 4 copies of a smaller one, whose bands it folds together."]}, "run_times": {"relaxation_and_ground_state": ["The learned potential PET-MAD, first guess at the structure, which DFT may not use (16 atoms): 8 s on 4 vCPUs (AMD EPYC).", "r²SCAN single point, 3 runs (16 atoms): from 9 s (25 k-points) to 24 s (5×5×5 k-mesh) on 4 vCPUs (Intel Xeon), summing to 52 s.", "r²SCAN relaxation (16 atoms, 50 k-points, 5 steps): 16 s on 4 vCPUs (Intel Xeon).", "r²SCAN single point with band energies, 2 runs (16 atoms, 3×3×3 k-mesh): 9 s (bands at 3 k-points) and 26 s (bands at 32 k-points) on 4 vCPUs (Intel Xeon).", "r²SCAN+SOC single point with band energies (16 atoms, 25 k-points, bands at 6 k-points): 13 s on 16 vCPUs (Intel Xeon).", "Together these used 11 vCPU-minutes."]}}